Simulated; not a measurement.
{"formula": "Yb", "space_group": "Fm-3m", "property": "relaxed structure and ground state", "method": {"name": "BEEF-vdW", "program": "VASP 6.6.1", "in_general": "The crystal is relaxed with density functional theory in VASP, a plane-wave PAW code, using BEEF-vdW, a nonlocal van der Waals functional that was trained on molecules, solids and surfaces, with spin. DFT starts from a learned potential's guess (PET-MAD or PET-OMat) where that lies near the starting structure, and from the starting structure too where the guess goes far. A few collinear magnetic orders are tried wherever a moment survives, and the relaxation keeps the starting symmetry unless such an order lowers it. All this is at 0 K, for perfectly ordered crystals, without zero-point energy, spin–orbit coupling or a Hubbard U. VASP gives the energies, forces and stresses, and our own optimiser moves the atoms and the cell, with the stress corrected for the finite cutoff."}, "notes": ["Yb's 4f electrons are in the valence. Functionals often place such levels poorly, and we haven't tested BEEF-vdW on them."], "structure": {"cell": {"a": 5.281}, "sites": [["Yb", "4a", 0, 0, 0]], "relaxed_in": "BEEF-vdW", "starting_structure": "a measured one from the Crystallography Open Database", "before_relaxation": {"space_group": "Fm-3m", "cell": {"a": 5.486}, "sites": [["Yb", "4a", 0, 0, 0]]}}, "values": {"volume_Å3_per_atom": 36.81, "density_g_per_cm3": 7.81, "formation_energy_eV_per_atom": 0.0, "band_gap_eV": 0.0, "magnetic_order": "none"}, "measured": ["Measured at an unlisted temperature: a = 5.486 Å (Spedding et al., Acta Crystallographica, 1956; COD 9010997). The relaxed volume is 10.8% smaller."], "notes_on_the_results": {"notes": ["Relaxed Yb: space group Fm-3m, 1 atom in the primitive cell, 36.81 Å³ per atom, 7.81 g/cm³", "Neighbours: Yb has 12 Yb at 3.73 Å [cuboctahedron].", "DFT ends in this structure from the starting structure.", "Formation energy: 0.000 eV per atom, from fcc Yb (space group Fm-3m).", "Magnetism: no moments. No lower state came from starting with parallel spins.", "Band gap (BEEF-vdW): none, or under 0.05 eV, as the valence and conduction bands touch or nearly do. They are at most 0.04 eV apart, and the search goes no further. The density of states at the Fermi level, averaged over about 0.1 eV, is 0.68 per eV per atom."]}, "run_times": {"this_calculation": ["VASP, BEEF-vdW single point, 5 runs (1 atom): from 18 s (10×10×10 k-mesh, light settings) to 25 s (12×12×12 k-mesh) on 16 vCPUs, summing to 1.8 min.", "The learned potential PET-OMat, finite-difference Hessian to precondition DFT's relaxation, 5 runs (1 atom): 4 s each on 4 vCPUs (AMD EPYC), summing to 20 s.", "VASP, BEEF-vdW relaxation, 4 runs (1 atom): from 56 s (5×5×5 k-mesh, 4 steps) to 78 s (14×14×14 k-mesh, 3 steps) on 16 vCPUs (AMD EPYC), summing to 4.5 min.", "VASP, BEEF-vdW relaxation, unconverged, 2 runs (1 atom, 11×11×11 k-mesh, 26 steps): 3.3 to 5.4 min each on 16 vCPUs (AMD EPYC).", "VASP, BEEF-vdW single point with band energies (1 atom, 11×11×11 k-mesh, bands at 110 k-points): 24 s on 16 vCPUs (Intel Xeon).", "Together these used 4.1 vCPU-hours."]}}